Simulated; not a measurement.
{"formula": "YbNi4P2", "space_group": "P4_2/mnm", "property": "relaxed structure and formation energy", "method": {"name": "r²SCAN", "program": "our DFT code", "known_error": "On compounds other than oxides and halides in our tests, it missed measured formation enthalpies by 0.06 eV per atom and volumes by 1.6% on average."}, "notes": ["A learned potential took the relaxation's first steps, and DFT finished it. No distortion of lower symmetry was looked for, except any that an order of spins or orbitals brings, so the crystal may be unstable against one.", "The values with spin–orbit coupling rest on a further run, with no atom moved. All the others leave it out. In our tests on six compounds, our DFT code and VASP differed by 0.01 eV per atom on average in the coupling's effect on the formation energy.", "The hull is built from a list of measured and predicted phases of these elements, in the same method. Most of those were relaxed by a learned potential and then loosely by DFT, which in a few left the potential's cell as it was.", "In our tests the cohesive energies of 22 transition metals missed by 0.4 eV per atom on average, and a compound carries its elements' errors in proportion.", "The states at the Fermi level are averaged over about 0.1 eV.", "The formation energy is relative to fcc Yb, ferromagnetic fcc Ni and black P (measured enthalpies usually start from red P or else from white P, which lies higher).", "Our list of phases has no other structure of this formula, so none was compared.", "r²SCAN binds trivalent Yb too weakly, by about 0.6 eV for each Yb atom beyond its usual error, and divalent YbCl₂ by 0.4, in our tests against measurement. It also puts Yb's filled 4f levels too high, which narrows the gap of a compound of divalent Yb or closes it."], "caution": "Some of these results are doubtful; see the notes after them.", "structure": {"cell": {"a": 7.039, "c": 3.541}, "sites": [["Yb", "2a", 0, 0, 0], ["Ni", "8i", 0.1644, 0.5831, 0], ["P", "4f", 0.2784, 0.2784, 0]], "relaxed_in": "r²SCAN", "before_relaxation": {"source": "a measured one from the Crystallography Open Database", "space_group": "P4_2/mnm", "cell": {"a": 7.052, "c": 3.588}, "sites": [["Yb", "2a", 0, 0, 0], ["Ni", "8i", 0.1633, 0.5867, 0], ["P", "4f", 0.2874, 0.2874, 0]]}}, "values": {"formation_energy_eV_per_atom": -0.816, "energy_above_hull_meV_per_atom": 0, "cohesive_energy_eV_per_atom": 4.73, "band_gap_eV": 0.0, "states_at_fermi_level_per_eV_per_atom": 0.82, "unenhanced_sommerfeld_coefficient_mJ_per_K2_per_mol_of_atoms": 1.94, "density_g_per_cm3": 8.89, "volume_Å3_per_atom": 12.53, "magnetic_order": "none", "formation_energy_with_spin_orbit_eV_per_atom": -0.828, "band_gap_with_spin_orbit_eV": 0.0, "states_at_fermi_level_with_spin_orbit_per_eV_per_atom": 1.04, "dimensions_of_bonding": 3, "is_polar": false, "nearest_neighbours_Å": {"Ni–P": 2.28, "Yb–P": 2.77}, "neighbours": {"Yb": "6 P (2 at 2.77 and 4 at 2.83 Å), 12 Ni (8 at 3.01 and 4 at 3.15 Å) and 2 Yb at 3.54 Å [YbP₆ octahedron, angles 78 to 102°]", "Ni": "3 P (2 at 2.28 and 1 at 2.29 Å), 6 Ni (1 at 2.51, 4 at 2.55 and 1 at 2.59 Å) and 3 Yb (2 at 3.01 and 1 at 3.15 Å)", "P": "6 Ni (4 at 2.28 and 2 at 2.29 Å) and 3 Yb (1 at 2.77 and 2 at 2.83 Å)"}, "lowest_mixture_of_other_formulas": [{"formula": "Yb2Ni7P4", "space_group": "Pmn2_1", "share_of_atoms": 0.929, "formation_energy_eV_per_atom": -0.879, "structure_is_by_analogy": true}, {"formula": "Ni", "share_of_atoms": 0.071}], "energy_above_that_mixture_meV_per_atom": 0}, "measured": ["Measured at an unlisted temperature: a = 7.052 Å and c = 3.588 Å (Kuz’ma et al., Journal of Alloys and Compounds 298, 190, 2000; COD 1521471). The relaxed volume is 1.7% smaller. In the measured cell, the relaxed fractional coordinates put every atom within 0.09 Å of its measured place.", "The measured magnetic order of its Yb atoms is ferromagnetic, down to 0.02 K, by ac susceptibility, on a polycrystal (Krellner et al., arXiv:1108.4274, 2011).", "The measured Curie temperature of its Yb atoms is 0.17 K, by ac susceptibility, on a polycrystal (Krellner et al., arXiv:1108.4274, 2011).", "The measured effective moment of the f ion is 4.52 μB, fitted from 50 to 400 K, from the magnetic susceptibility, on a polycrystal (Krellner et al., arXiv:1108.4274, 2011).", "The measured effective moment of the f ion is 4.63 μB, along c, fitted from 200 to 400 K, from a Curie–Weiss fit to susceptibility, on a single crystal (Krellner and Geibel, arXiv:1204.3759, 2012).", "The measured effective moment of the f ion is 4.54 μB, in the basal plane, fitted from 200 to 400 K, from a Curie–Weiss fit to susceptibility, on a single crystal (Krellner and Geibel, arXiv:1204.3759, 2012).", "The measured resistivity is 60 μΩ cm, along c, at 300 K, by a four-contact measurement, on a single crystal (Kliemt, thesis, 2018).", "The measured resistivity is 70 μΩ cm, in the basal plane, at 300 K, by a four-contact measurement, on a single crystal (Kliemt, thesis, 2018).", "The measured Sommerfeld coefficient is about 2000 mJ/K² per mole of formula units, well below the Curie temperature, from the heat capacity, on a polycrystal (Krellner et al., arXiv:1108.4274, 2011).", "A real order can be non-collinear, or repeat over a longer distance than any of the few arrangements that are calculated.", "Measured: Sommerfeld coefficient 286 mJ/(K² mol of atoms) (roughly, well below the Curie temperature, from the heat capacity, on a polycrystal).", "Measured: band gap 0 eV (metallic, no gap).", "Measured: volume 12.75 Å³/atom (diffraction)."], "notes_on_the_results": {"notes": ["Through its 6 P, Yb shares edges with 2 Yb and 12 Ni, and corners with 8 Yb (Yb–P–Yb 141°) and 12 Ni. Through its 3 P, Ni shares edges with 3 Yb and 1 Ni, and corners with 3 Yb and 13 Ni (Ni–P–Ni 68 to 145°).", "The relaxed crystal is itself among the listed phases, one from the Materials Project, and the Materials Project or the COD lists a sample in its space group.", "No lower state came from starting with parallel or opposed spins.", "Spin–orbit coupling's change in the states at the Fermi level is so large that it may come from a sharp peak in the density of states, and is then unreliable."]}, "run_times": {"relaxation_and_ground_state": ["Our DFT code, r²SCAN single point, 12 runs: from 24 s (14 atoms, 180 k-points, light settings) to 7.4 min (28 atoms, 96 k-points, spin-polarised, light settings) on 4 vCPUs, summing to 28 min.", "Our DFT code, r²SCAN single point (14 atoms, 180 k-points, spin-polarised, light settings): 59 s on 16 vCPUs (AMD EPYC).", "Our DFT code, r²SCAN relaxation (14 atoms, 216 k-points, 6 steps): 5.4 min on 4 vCPUs (Intel Xeon Platinum 8375C).", "Our DFT code, r²SCAN single point with band energies (14 atoms, 252 k-points, bands at 148 k-points): 76 s on 4 vCPUs (Intel Xeon 6975P-C).", "Our DFT code, r²SCAN single point with density of states (14 atoms, 108 k-points, 864-point k-mesh for the density of states): 34 s on 4 vCPUs (Intel Xeon 6975P-C).", "Our DFT code, r²SCAN+SOC single point with density of states (14 atoms, 108 k-points, 864-point k-mesh for the density of states): 14 s on one H100 GPU.", "Together these used 2.6 vCPU-hours and 14 s of an H100."]}}